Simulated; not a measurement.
{"formula": "Mg2TeSe", "space_group": "Cm", "property": "point defect", "of": {"defect": "interstitial H"}, "method": {"name": "DD-RSH-CAM supercell at one k-point, with the atoms held where r²SCAN+rVV10 left them after a search in PBEsol, and corrected for its size", "program": "VASP 6.6.1, with our DFT code for the band gap and the permittivities, and pydefect 0.10.1 for the correction", "known_error": "Hydrogen's levels were 0.13 eV from measured ones on average in eight semiconductors, though in wide gaps it came out deep where a shallow state is also seen."}, "notes": ["Charges from +1 to −1 were calculated, in a supercell of 48 atoms whose images lie 11.5 Å apart. There, at one mean-value k-point, away from Γ, VASP relaxed twelve defect structures with PBEsol, and then, with r²SCAN+rVV10, the best at each charge that the defect held. A relaxation stops, often at its first step in the second functional, once it is predicted to gain under 4 meV more in the first or 8 meV in the second, and that gain is counted. One that runs out of steps may have up to 50 meV left. The size correction (after Kumagai and Oba) uses a static permittivity of 7.0 to 7.1 by axis.", "VASP then ran DD-RSH-CAM on four of the defect's structures and on the perfect cell, with the atoms held. Those are the states that were stable in r²SCAN or might become so, and the hybrid hasn't tested any other charge. The valence-band top is the perfect cell's highest level, moved by r²SCAN's step from its k-point to the true top, and the gap of 3.7 eV is DD-RSH-CAM's by our DFT code. These values leave out spin–orbit coupling, which narrows the ground state's gap by 0.10 eV. DD-RSH-CAM's share of exact exchange falls from 100% at short range to 21% at long range, which is the inverse of the crystal's electronic permittivity, and is half way between at 0.4 Å.", "Only its likeliest places were calculated, so a lower one may have been missed. Only the nearest neighbours are listed, so longer bonds may be left out.", "The remaining notes are on the crystal's structure and ground state.", "The gap in r²SCAN+rVV10 is typically 20 to 30% too narrow, by our tests.", "With spin–orbit coupling a gap in r²SCAN+rVV10 is usually too narrow, so it needn't be nearer the real one than the gap without."], "caution": "Some of these results are doubtful; see the notes after them.", "structure": {"cell": {"a": 14.476, "b": 4.377, "c": 7.567, "beta": 100.3}, "sites": [["Mg", "2a", 0, 0, 0], ["Mg", "2a", 0.2345, 0, 0.7426], ["Mg", "2a", 0.4795, 0, 0.4596], ["Mg", "2a", 0.7451, 0, 0.2121], ["Te", "2a", 0.4294, 0, 0.7971], ["Te", "2a", 0.6741, 0, 0.5307], ["Se", "2a", 0.1814, 0, 0.0488], ["Se", "2a", 0.9257, 0, 0.2862]], "relaxed_in": "r²SCAN+rVV10", "starting_structure": "a calculated one from the Alexandria database"}, "values": {"host_band_gap_eV": 3.75, "stable_charges": [1, -1], "transition_levels": [{"charges": "+1/-1", "above_valence_band_eV": 1.76, "below_conduction_band_eV": 1.99}]}, "ground_state": {"method": "r²SCAN+rVV10", "program": "our DFT code", "energy_above_hull_meV_per_atom": 26, "magnetic_order": "none"}, "notes_on_the_results": {"notes": ["As the Fermi level rises through the gap, the defect's charge goes from +1 to −1. (+1/−1) lies 1.76 eV above the valence-band top and 1.99 eV below the conduction-band bottom. It takes more than one electron at once (negative U), and there the charge 0 lies 0.62 eV higher.", "Counting from the valence-band top, the study from r²SCAN+rVV10's energies, in HSE06's gap of 3.0 eV, has (+1/−1) at 1.27 eV. That puts (+1/−1) 1.75 eV below HSE06's conduction-band bottom.", "At a charge of +1, it has 1 Te at 1.76 Å and 1 Mg at 2.10 Å. At a charge of −1, it has 3 Mg at 2.06 Å.", "Another form of this crystal is 3 meV per atom lower, so this one may be unstable to a distortion that this supercell can't hold."]}, "run_times": {"this_property": ["Our DFT code, r²SCAN DFPT permittivity and Born charges with their ground state (8 atoms, 72 k-points, further k-points of its own for the field's response): 25 s on 16 vCPUs (AMD EPYC).", "Our DFT code, RPA@r²SCAN dielectric matrix at one q-point with its ground state (8 atoms, 3 k-points, 984 empty bands, 150 eV screening cutoff): 13 s on 16 vCPUs (AMD EPYC).", "Our DFT code, DD-RSH-CAM single point (8 atoms, 48 k-points): 38 s on 16 vCPUs (AMD EPYC).", "Our DFT code, DD-RSH-CAM's screened stand-in single point with band energies (8 atoms, 48 k-points, bands at 1 k-point): 51 s on 16 vCPUs (AMD EPYC).", "Our DFT code, r²SCAN single point, 2 runs (8 atoms): 9 s (48 k-points) and 21 s (160 k-points) on 4 vCPUs (AMD EPYC).", "Our DFT code, r²SCAN single point with band energies, 3 runs (8 atoms, 48 k-points): from 12 s (bands at 16 k-points) to 26 s (bands at 97 k-points) on 4 vCPUs (AMD EPYC), summing to 50 s.", "Our DFT code, HSE06 single point with band energies (8 atoms, 48 k-points, bands at 1 k-point): 46 s on 16 vCPUs (AMD EPYC).", "Our DFT code, r²SCAN single point with band energies (8 atoms, 80 k-points, bands at 4 k-points): 24 s on 4 vCPUs (Intel Xeon).", "Our DFT code, r²SCAN DFPT Γ-point phonons, permittivity and Born charges with their ground state (8 atoms, 72 k-points, further k-points of its own for the field's response): 55 s on 16 vCPUs (Intel Xeon).", "pydefect, finite-size charge corrections, 22 runs: 1 to 3 s each on 4 vCPUs (AMD EPYC), summing to 42 s.", "Its runs, timed or not, include those on the perfect crystal, and the semilocal search for the defect's structures."]}}